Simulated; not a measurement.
{"formula": "In7Bi5", "space_group": "Cm", "property": "orbital make-up of the electronic states", "method": {"name": "r²SCAN+rVV10, with Löwdin's projections of the states", "program": "our DFT code", "known_error": "In our tests on 61 crystals, our DFT code and VASP agreed within 0.05 eV on a centre and 1 point on a share nine times in ten, but another choice of orbitals often changes a share by 10 to 60% of itself, and typically moves a centre by 0.1 eV, or by 0.3 for an early metal's d and 0.7 for a metal's p."}, "notes": ["Our DFT code projects the states on free atoms' orbitals, made orthogonal by Löwdin's method, and our own script averages over energy, so counts and shares are approximate.", "A shell's centre is the mean energy of the middle 80% of its filled states, over all its element's atoms, and its marks are the means around their 10% and 90% points. Its count includes its share of the bonds, so a formally empty shell has one too.", "Energies are from the Fermi level, and states are counted down to −17 eV. A shell may have gaps between its marks, so its centre is a mean and needn't be a level. Weight in a distant band can pull a mark far out, and the centre too.", "Densities of states are of both spins, and are converged to about 5%, except beside narrow peaks and in dips. Those at the Fermi level are averaged over about 0.1 eV, so beside a steep edge they take in its tail.", "The rest of the states lies in shells that aren't named, such as most elements' outer s, or in no orbital, as between the atoms.", "These states are calculated without spin–orbit coupling, which would split Bi 6p and In 5p."], "caution": "The crystal's structure or ground state is in some doubt; see the notes after the results.", "structure": {"cell": {"a": 14.204, "b": 6.025, "c": 9.313, "beta": 116.43}, "sites": [["In", "2a", 0, 0, 0], ["In", "2a", 0.0275, 0, 0.3788], ["In", "2a", 0.1304, 0, 0.8047], ["In", "2a", 0.2845, 0, 0.6649], ["In", "2a", 0.6569, 0, 0.2921], ["In", "2a", 0.7496, 0, 0.7199], ["In", "2a", 0.8941, 0, 0.5619], ["Bi", "2a", 0.2221, 0, 0.3037], ["Bi", "2a", 0.3696, 0, 0.0921], ["Bi", "2a", 0.5167, 0, 0.4819], ["Bi", "2a", 0.5171, 0, 0.9052], ["Bi", "2a", 0.8012, 0, 0.0779]], "relaxed_in": "r²SCAN+rVV10", "starting_structure": "a calculated one from the Alexandria database"}, "values": {"filled_shells": {"In 5s": {"electrons_per_atom": 1.3, "centre_eV": -4.81, "lower_mark_eV": -7.9, "upper_mark_eV": -1.2}, "In 5p": {"electrons_per_atom": 1.7, "centre_eV": null, "lower_mark_eV": null, "upper_mark_eV": -0.6}, "Bi 6s": {"electrons_per_atom": 1.8, "centre_eV": -10.72, "lower_mark_eV": -12.5, "upper_mark_eV": -4.9}, "Bi 6p": {"electrons_per_atom": 3.1, "centre_eV": -2.74, "lower_mark_eV": -6.5, "upper_mark_eV": -0.6}}, "states_at_the_fermi_level_per_eV_per_atom": 0.44, "mean_states_per_eV_per_atom_in_ranges_from_the_fermi_level": {"−1.5 to 0 eV": 0.49, "−0.3 to 0 eV": 0.44, "0 to 0.3 eV": 0.42, "0 to 1.5 eV": 0.48}, "shares_at_the_fermi_level_percent": {"Bi 6p": 42, "In 5p": 37, "In 5s": 16, "Bi 6s": 4, "the rest": 2}, "states_at_the_fermi_level_per_eV_per_atom_of_its_element": {"In 5s": 0.12, "In 5p": 0.27, "Bi 6s": 0.038, "Bi 6p": 0.44}}, "ground_state": {"method": "r²SCAN+rVV10", "program": "our DFT code", "energy_above_hull_meV_per_atom": 78, "magnetic_order": "none"}, "notes_on_the_results": {"notes": ["Part of In 5p lies far down, among the s bands, which pull its lower mark down to −10.2 eV, and can pull its centre too, which comes out at −3.57 eV, so neither is given as a value.", "Within 1.5 eV of the Fermi level the density of states, per eV and atom and averaged over about 0.1 eV, is highest (0.60) at the upper end of that range. Within 1.5 eV of the Fermi level it is lowest (0.41) at +0.15 eV.", "The remaining notes are on the crystal's structure and ground state.", "The crystal's relaxation moved far from the starting structure."]}, "run_times": {"this_property": ["Our DFT code, r²SCAN+rVV10 single point with density of states (12 atoms, 245 k-points, 1,152-point k-mesh for the density of states): 2.4 min on 16 vCPUs (AMD EPYC)."]}}